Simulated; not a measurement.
{"formula": "LaPdAuAl2", "space_group": "P4/nmm", "property": "optical response and colour of a metal", "method": {"name": "r²SCAN", "program": "dft", "known_error": "In our tests on 21 metals, its reflectance near 633 nm missed the measured one by 4 percentage points in the median, but by 19 to 28 in copper, TiN and AuAl₂, and in an earlier test by 38 in VN."}, "notes": ["The spectrum is that of independent particles, without local fields or spin–orbit coupling. The free electrons' damping isn't calculated, but taken as 0.1 eV. The transitions between bands are smeared by 0.1 eV, and their lifetimes, which would smooth peaks and dips, are left out.", "A reflectance is a flat surface's at normal incidence, and the colour is that of its mirror reflection in daylight. They and ε are means over polarisations. The film is free-standing and has that mean ε, and the sunlight is AM1.5G. The sphere is far smaller than the wavelength, and a value for a range is a mean over photon energy.", "r²SCAN puts the filled d bands of Au too high, so any transitions from them begin too low, in a true metal by some tenths of an eV. r²SCAN misplaces the f levels of La, so the transitions from or to them are unreliable.", "The lowest plasmon is taken as the first energy at which ε₁ rises through zero with an ε₂ under 2, or under 5 if that zero is sharp. The strongest peak of energy loss can lie far higher. Over 8 eV ε₁ often grazes zero, so the plasmon can be many eV wide, and another zero could have counted. Its energy hasn't been tested against measurement."], "structure": {"origin_choice": 2, "cell": {"a": 4.426, "c": 10.33}, "sites": [["La", "2c", 0.25, 0.25, 0.2475], ["Pd", "2a", 0.75, 0.25, 0], ["Au", "2c", 0.25, 0.25, 0.6349], ["Al", "2b", 0.75, 0.25, 0.5], ["Al", "2c", 0.25, 0.25, 0.8843]], "relaxed_in": "r²SCAN", "starting_structure": "a calculated one from the Open Quantum Materials Database"}, "values": {"unscreened_plasma_energy_of_free_electrons_eV": 4.31, "least_unscreened_plasma_energy_over_polarisations_eV": 2.69, "polarisation_of_plasmon_and_onset": "across c", "lowest_plasmon_eV": 12.96, "interband_onset_eV": null, "reflectance_percent": {"450 nm": 49, "550 nm": 51, "633 nm": 58, "650 nm": 59}, "permittivity_at_633_nm": {"ε1": -5.2, "ε2": 13}, "interband_ε2": {"0.5 eV": 91, "0.75 eV": 64, "1 eV": 38, "1.25 eV": 25, "1.5 eV": 16, "2 eV": 12, "3 eV": 6.5, "5 eV": 6.8}, "plasmonic_quality_−ε1/ε2_at_633_nm": 0.41, "colour_CIELAB": {"L*": 78, "a*": 1, "b*": 4, "C*": 4}, "sunlight_absorbed_by_an_opaque_piece_percent": 37, "daylight_through_a_10_nm_film_percent": 34, "width_of_hyperbolic_range_eV": 0.0, "absorption_of_a_small_sphere_in_water_um2_per_um3": {"400 to 700 nm": 26, "700 to 1350 nm": 5.7}, "mean_interband_ε2_from_800_to_2500_nm": 43}, "ground_state": {"method": "r²SCAN", "program": "dft", "energy_above_hull_meV_per_atom": 0, "magnetic_order": "none"}, "notes_on_the_results": {"notes": ["The free electrons' plasma energy is 4.31 eV (4.9 across c and 2.7 along c). The plasmon is given for light polarised across c, where the crystal conducts best. That polarisation's ε₁ first rises through zero at 3.28 eV, but with an ε₂ of 6.2 that is too damped to count as a plasmon. The lowest zero that is sharp, or has little loss, is the plasmon at 12.96 eV.", "Up to 8 eV, the mean ε₂ of the transitions between bands has a local peak of 9.2 at 4.4 eV. For light polarised across c, the ε₂ of the transitions between bands is already over 1 at 0.3 eV, the lowest energy that is looked at, so no onset is given. A clear window, in which it stays under 1 just above the plasmon, is looked for only where the plasmon lies under 5 eV.", "At 633 nm, by axis, ε is −3.6 + 15i across c and −8.3 + 8.9i along c. Depending on the polarisation, it reflects 54% across c and 65% along c, a contrast of 11 points.", "Between 0.5 and 5 eV, a small sphere of it in water absorbs with its most prominent peak at 2.96 eV, where its cross-section for each volume is 42 μm² per μm³ and ε is −2.5 + 6.7i for the polarisation that absorbs most. By 5 eV that cross-section has risen further, to 68. The sphere's plasmon needs ε₁ near −3.5 and a small ε₂.", "From 2.84 eV to 3.28 eV, ε₁ is negative for one polarisation and positive for another, and that is the widest of several such stretches. But to count as hyperbolic it has to be larger in size than ε₂ in both, and no such range is 0.05 eV wide. Within that stretch it comes nearest at 3.04 eV, where ε is −1.7 + 6.5i across c and 1.6 + 6.5i along c."]}, "run_times": {"this_property": ["r²SCAN single point with independent-particle optics (10 atoms, 294 k-points, 93 empty bands, k·p interpolation between the k-points): 38 min on 4 vCPUs (AMD EPYC)."]}}